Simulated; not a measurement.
{"step": "HfCp2N* → HfCpN* + (Cp)*", "abbreviations": {"Cp": "cyclopentadienyl, C5H5"}, "face": "HfN(100)", "about": "Part of a network of reactions for the thermal atomic layer deposition of HfN on itself. The slab was cut from the crystal at rev-vdW-DF2's lattice (a = 4.529 Å), and is 6.9 Å thick, with its lowest 50% of atoms held and Hf and N outermost. In rev-vdW-DF2 it had the lowest surface energy of 6 endings with the film's own formula, of 6 low-index faces that aren't polar, each in its smallest cell. In rev-vdW-DF2's tests of this slab with Cl, CO and an adatom, a finer k-mesh than the energies' moved an energy of adsorption by up to 0.02 eV (1.1%), a wider cell (where the site was the same) by 0.01 eV (0.6%), and more held layers by 0.07 eV (3.0%), where the percentages are of those energies' mean size. Its low work function can bring the program's warning of density in the vacuum, but 7.5 Å more vacuum moved the energies of NH₃, NH₂ and Br by at most 0.001 eV (0.1% of their binding). Vibrations are taken on a rigid slab, so by the reduced mass the stretch of a bond to one of its N, other than H's, can be a quarter or more too low.", "method": "Plane-wave PAW DFT in our DFT code. rev-vdW-DF2 made the structures and vibrations, from starts that learned potentials proposed, and r²SCAN+rVV10, optB88-vdW and RPBE are single points on those structures. optB88-vdW is close kin to rev-vdW-DF2, so their agreement shows little, and RPBE has no dispersion, so it binds large fragments too weakly. A star marks what is adsorbed. Each fragment is alone in its cell on a clean face, where a film that grows is crowded and rough. Energies are electronic, with no zero-point energy unless they say so. The slab is Hf60N60, with its lowest 60 atoms held, in a cell of 1.54 nm² by 27.5 Å, with a dipole correction. Its k-mesh is 2×2 shifted for structures and 3×3 shifted for energies, which are extrapolated from a Gaussian smearing of 0.2 eV. Each energy had a search for lower electronic states. rev-vdW-DF2's also tested for a magnet, and the other methods have spin only where it found one. Wavenumbers are with the slab held still, so by the reduced mass the stretch of a bond to one of its atoms is too low, by up to about half where that atom is much the lighter. Reactants and products are each at their lowest found, and apart, from runs that aren't among those timed here. Atoms count as bonded within 1.22 times the sum of their covalent radii plus 0.1 Å, and hollows of different stacking aren't told apart.", "search": "The learned potential PET-MAD began 32 scans, and refined the lowest, which it also tried at 24 other places. Another learned potential climbed from 32 copies of the lowest tops. A second search began from a low pose of HfCp2N* that DFT had relaxed. DFT tried 5 of the lowest paths, and a lower one may exist. Moves between sites and conformers are taken to be faster than the step. One calculator jumped between all these structures, which is the likely cause of any warning on its trajectory's energy.", "known_errors": ["Against 15 barriers of small molecules on Ru, Rh, Ir and NiAl, derived from measurements (three are those of functionals that match molecular beams, one of them RPBE), the mean absolute error was 0.41 eV (46% of the mean size) in rev-vdW-DF2, 0.50 (55%) in r²SCAN+rVV10, 0.35 (39%) in optB88-vdW and 0.16 (18%) in RPBE. On average rev-vdW-DF2 put the 7 from the gas 0.56 eV (77%) too low, the 5 splittings on the surface 0.29 eV (31%) too low and the 3 recombinations 0.28 eV (22%) too high. In rev-vdW-DF2, 29 differences between them of over 0.2 eV (0.87 on average) were 58% off, and 86% had the right sign. So rev-vdW-DF2 missed our pass mark (0.2 eV and 25%, with differences under 50% off and 85% right in sign). RPBE met it. Trends between faces are barely tested. No measured case had a halogen, a precursor or a large ligand, or was on Mo or a silicide.", "In all 26 whole reactions that were checked against tabulated enthalpies (of metal halides, carbonyls and RuO₄), all four methods put the way from the gaseous precursor to the film too far uphill, by a mean 1.6 to 1.9 eV a molecule (47% to 57% of the mean size). Their spread doesn't show this error, and how it's shared among the steps is unknown.", "A random 162 steps were searched again on PET-MAD alone, about three times as hard and from another seed. In rev-vdW-DF2 its top was over 0.1 eV lower (about 14% of a typical barrier) in 24, and that much higher in 11. Only 10 of the lower ones were converged saddles that lead to the products, and those were at most 0.5 eV lower.", "As a test of the program alone, VASP made r²SCAN+rVV10 single points on the same structures for 1099 steps of smaller fragments without spin. Its barriers differed from our DFT code's by a mean 0.004 eV (0.6% of their mean size), and by at most 0.03."], "outcome": "The top is a saddle that was converged on DFT's forces, with a negative curvature along its mode. DFT relaxations from its two sides gave the structures before and after it. Those could stop at 0.05 eV/Å, so either may be a shelf and no true minimum.", "top_above_the_reactants_eV": {"rev-vdW-DF2": 0.37, "r²SCAN+rVV10": 0.33, "optB88-vdW": 0.33, "RPBE": 0.24, "range": "0.13 eV, 41% of their mean size (0.04 eV without RPBE)"}, "reaction_energy_eV": {"rev-vdW-DF2": 0.08, "r²SCAN+rVV10": 0.09, "optB88-vdW": 0.02, "RPBE": -0.19, "range": "0.28 eV, of values near zero (0.07 eV without RPBE)", "signs": "differ, but only by RPBE's"}, "rates": {"about": "By transition-state theory, at kT/h over the highest in free energy of the top and the two sides, with no tunnelling, diffusion or count of equivalent paths. Where two fragments meet, a constant is per site, and is to be multiplied by both coverages. The adsorbate's atoms vibrate harmonically on a rigid slab, with imaginary modes and those under 50 cm⁻¹ raised to that, which understates the entropy of what is loosely bound.", "°C": [200, 300, 400], "forward": {"rev-vdW-DF2_zero_point_change_to_the_top_eV": 0.02, "rev-vdW-DF2_prefactor_over_the_top_at_300_°C_per_s": "1.2e+13", "log10_rate_constant_per_s": {"rev-vdW-DF2": [8.8, 9.6, 10.1], "r²SCAN+rVV10": [9.3, 10.0, 10.5], "optB88-vdW": [9.3, 10.0, 10.5], "RPBE": [10.2, 10.7, 11.1], "range": [1.4, 1.1, 1.0], "range_without_RPBE": [0.5, 0.4, 0.4]}}, "backward": {"rev-vdW-DF2_zero_point_change_to_the_top_eV": -0.02, "rev-vdW-DF2_prefactor_over_the_top_at_300_°C_per_s": "4.8e+11", "log10_rate_constant_per_s": {"rev-vdW-DF2": [8.8, 9.3, 9.6], "r²SCAN+rVV10": [9.3, 9.7, 10.0], "optB88-vdW": [8.6, 9.1, 9.5], "RPBE": [7.2, 8.0, 8.6], "range": [2.1, 1.7, 1.4], "range_without_RPBE": [0.7, 0.6, 0.5]}}}, "in_rev-vdW-DF2": {"apart": {"HfCp2N*": "Hf to 4 Hf and 1 N; C to 1 Hf (×3); N to 1 Hf", "HfCpN*": "Hf to 4 Hf and 1 N; C to 1 Hf; N to 1 Hf", "(Cp)*": "C to 1 Hf (×2)"}, "along_the_path": {"before": {"eV_against_the_top_on_the_structures_mesh": -0.36, "parting_Hf1–C16_Å": 2.45, "bonded": "Hf to 4 Hf and 1 N; C to 1 Hf (×3); N to 1 Hf"}, "top": {"eV_against_the_top_on_the_structures_mesh": 0.0, "parting_Hf1–C16_Å": 3.08, "bonded": "Hf to 4 Hf and 1 N; C to 1 Hf (×2); N to 1 Hf"}, "after": {"eV_against_the_top_on_the_structures_mesh": -0.22, "parting_Hf1–C16_Å": 3.95, "bonded": "Hf to 4 Hf and 1 N; C to 1 Hf (×4); N to 1 Hf"}}, "at_the_top": {"bonds_to_the_slab_Å": {"Hf1–N(s)": [2.2], "Hf1–Hf(s)": [3.02, 3.22, 3.23, 3.28], "C16–Hf(s)": [2.58], "C18–Hf(s)": [2.76], "N22–Hf(s)": [1.97]}, "own_bonds_Å": {"Hf1–C2": 2.68, "Hf1–C4": 2.59, "C2–C4": 1.43, "Hf1–C6": 2.49, "C4–C6": 1.42, "Hf1–C8": 2.52, "C6–C8": 1.43, "Hf1–C10": 2.65, "C2–C10": 1.42, "C8–C10": 1.42, "C12–C14": 1.41, "C14–C16": 1.45, "C16–C18": 1.46, "C12–C20": 1.43, "C18–C20": 1.41, "Hf1–N22": 1.92}, "bader_charge_e": -1.24, "bader_charges_e": {"Hf1": 1.66, "C2": -0.24, "C4": -0.15, "C6": -0.17, "C8": -0.17, "C10": -0.13, "C12": -0.12, "C14": -0.15, "C16": -0.27, "C18": -0.18, "C20": -0.13, "N22": -1.46}, "work_function_eV": {"clean": 2.87, "with_it": 3.25}, "d_band_centre_of_the_bonded_atoms_when_clean_eV": 1.44, "moment_of_the_cell_μB": 0.73, "largest_move_of_a_slab_atom_Å": 0.39, "wavenumbers_cm-1": "92i 57 68 75 76 102 104 112 133 172 191 211 218 257 260 274 567 580 590 597 613 676 693 714 722 736 747 756 757 797 820 824 840 844 845 858 947 980 984 994 1029 1037 1040 1047 1070 1105 1203 1233 1272 1342 1344 1349 1379 1403 1405 1414 2887 3031 3071 3080 3087 3103 3126 3134 3144 3150", "structure_Å": "Hf1 0.00 0.00 2.18; C2 1.99 -1.69 2.79; H3 2.75 -2.17 2.17; C4 0.75 -2.25 3.21; H5 0.32 -3.18 2.85; C6 0.21 -1.41 4.22; H7 -0.72 -1.58 4.76; C8 1.11 -0.32 4.43; H9 1.00 0.48 5.15; C10 2.21 -0.50 3.55; H11 3.08 0.14 3.48; C12 3.18 4.28 2.56; H13 4.16 4.75 2.70; C14 2.93 2.90 2.54; H15 3.67 2.12 2.75; C16 1.50 2.67 2.48; H17 1.02 1.94 3.16; C18 0.90 4.00 2.44; H19 -0.16 4.18 2.63; C20 1.93 4.96 2.51; H21 1.79 6.04 2.62; N22 -1.62 1.02 2.18; Hf(s) -1.96 1.22 0.25; Hf(s) -1.15 -1.99 -0.07; Hf(s) 2.04 -1.20 -0.09; Hf(s) 1.26 2.01 -0.01; N(s) 0.06 0.01 -0.02; Hf(s) 0.46 5.06 -0.07"}}, "notes": ["Whatever has over nine atoms other than H is in a wider cell than the rest. Each energy is taken against its own cell's clean slab."], "doubts": ["Some of these results are doubtful; see the notes after them."], "notes_on_the_results": {"doubts": ["HfCp2N* has a ring that lies on the slab, and holds its Hf by only one carbon, so it's well on the way to splitting."]}, "run_times": ["a search for a fragment's poses with the learned potential PET-MAD (142 atoms): 1,350 s on 16 vCPUs (AMD EPYC).", "a search for a step's saddles with the learned potential PET-MAD, 2 runs (142 atoms): 2,100 to 3,844 s each on 16 vCPUs (AMD EPYC, Intel Xeon).", "a run of our DFT code that needed more memory, 2 runs (120 to 142 atoms): 345 to 15,597 s each on 16 vCPUs (AMD EPYC, Intel Xeon).", "rev-vdW-DF2 search for a saddle and its ends in our DFT code, with the learned potential PET-MAD choosing the steps (142 atoms): 16,406 s on 32 vCPUs (AMD EPYC).", "rev-vdW-DF2 relaxation of a slab in our DFT code (120 atoms): 125 s on 16 vCPUs (AMD EPYC).", "rev-vdW-DF2 single point on a slab in our DFT code, with a search for lower electronic states, 2 runs (120 to 142 atoms): 1,102 to 1,336 s each on 32 vCPUs (Intel Xeon).", "r²SCAN+rVV10 single point on a slab in our DFT code, with a search for lower electronic states (120 atoms): 994 s on 16 vCPUs (Intel Xeon).", "optB88-vdW single point on a slab in our DFT code, with a search for lower electronic states (120 atoms): 323 s on 16 vCPUs (Intel Xeon).", "RPBE single point on a slab in our DFT code, with a search for lower electronic states (120 atoms): 226 s on 16 vCPUs (Intel Xeon).", "rev-vdW-DF2 single point on a slab in our DFT code, with a search for lower electronic states (120 atoms): 122 s on 16 vCPUs (AMD EPYC).", "searches for saddles and their ends with a learned potential, and not DFT (142 atoms): 27 s on one shared H100.", "rev-vdW-DF2 search for a saddle and its ends in our DFT code, with the learned potential PET-MAD choosing the steps, 2 runs (142 atoms): 3,326 to 7,067 s each on 16 vCPUs (Intel Xeon).", "rev-vdW-DF2 relaxation of a held top in our DFT code, with the learned potential PET-MAD choosing the steps (142 atoms): 663 s on 16 vCPUs (AMD EPYC).", "r²SCAN+rVV10 single point on a slab in our DFT code, with a search for lower electronic states (142 atoms): 2,780 s on 32 vCPUs (Intel Xeon).", "optB88-vdW single point on a slab in our DFT code, with a search for lower electronic states (142 atoms): 1,108 s on 32 vCPUs (Intel Xeon).", "RPBE single point on a slab in our DFT code, with a search for lower electronic states (142 atoms): 1,388 s on 32 vCPUs (Intel Xeon).", "rev-vdW-DF2 force constants of an adsorbate by finite differences in our DFT code, 4 runs (142 atoms): 3,837 to 6,137 s each on 16 vCPUs (AMD EPYC, Intel Xeon)."]}